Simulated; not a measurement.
{"formula": "Ag2HgSnSe4", "space_group": "Pmn2_1", "property": "a calculation that gave no result", "of": {"calculation": "a search for hops in a learned potential", "settings": {"ion": "Ag", "by": "interstitial"}}, "method": {"name": "a search for hops in a learned potential, for the crystal as relaxed in r²SCAN+rVV10", "program": "UPET 0.3.1, and the DFT code"}, "notes": ["The remaining notes are on the crystal's structure and ground state.", "r²SCAN+rVV10 puts Cu's and Ag's filled d levels too high, so such a compound's gap is typically 0.6 to 1.1 eV too narrow, and can close."], "structure": {"cell": {"a": 8.386, "b": 7.45, "c": 7.073}, "sites": [["Ag", "4b", 0.2438, 0.1794, 0], ["Hg", "2a", 0, 0.3518, 0.4695], ["Sn", "2a", 0, 0.6678, 0.9791], ["Se", "2a", 0, 0.3489, 0.8529], ["Se", "2a", 0, 0.6828, 0.3408], ["Se", "4b", 0.2554, 0.1562, 0.3665]], "relaxed_in": "r²SCAN+rVV10", "starting_structure": "a measured one from the Crystallography Open Database"}, "ground_state": {"method": "r²SCAN+rVV10", "program": "dft", "energy_above_hull_meV_per_atom": 14, "magnetic_order": "none"}, "notes_on_the_results": {"notes": ["No barrier is given for interstitial Ag in all three directions, since the search in the learned potential failed to reach the saddle of a hop that may decide the barrier, and a second search, in PET-OMat, gave no sound path either. So DFT had no sound path to calculate. The search ran in the learned potential PET-MAD, in a supercell of 64 atoms that repeats every 13.3 Å, with the crystal's lattice held. The interstitial and its saddles were then relaxed again in a cell of 256 atoms (20.6 Å), whose energies are given. The interstitial can rest in several forms. Form A is at (0.00, 0.03, 0.66), with 5 Se at 2.88 to 3.34 Å, 1 Hg at 3.22 Å and 4 Ag at 2.87 to 3.07 Å. Form B, which is 0.13 eV higher, is at (0.14, 0.24, 0.62), with 2 Se at 2.51 Å, 1 Hg at 2.83 Å and 2 Ag at 2.85 to 3.08 Å (1 atom of Hg has moved 1.0 Å). Form C, which is 0.18 eV higher, is a pair of Ag atoms 2.80 Å apart that share one Ag site. Form D, which is 0.18 eV higher, is at (0.23, 0.49, 0.24), with 3 Se at 2.70 to 2.78 Å, 2 Hg at 3.08 to 3.15 Å, 2 Sn at 3.18 to 3.23 Å and 2 Ag at 2.87 to 2.93 Å. Energies are counted from the interstitial's lowest form. The interstitial's lowest hops are one from form A to form C, in which 2 atoms move together, by 3.51 and 2.19 Å, with its saddle at 0.18 eV in the smaller cell; one from form B to form C, in which 2 atoms move together, by 1.11 and 1.00 Å, at 0.19 eV; one from form C to form D, in which 2 atoms move together, by 2.92 and 1.11 Å, at 0.20 eV; one from form B to form D, of 2.41 Å, at 0.21 eV; one from form A to form C, in which 3 atoms move, but not in step, by 3.27, 2.81 and 1.11 Å, at 0.22 eV. A saddle that is given only for the smaller cell couldn't be followed into the larger. Of 40 candidate hops, 17 were followed to a saddle, and 6 of those proved to be several hops in a row. The search dropped 4 of the 40 beforehand, for lying over about 5 eV halfway or for sliding to another resting place. As the potential relaxes them, without DFT, the hops that it followed to a saddle cross the crystal in all three directions at 0.28 eV, which is at best an upper limit. That figure doesn't count as a value. Halfway along, and roughly relaxed by the potential in the smaller cell, 3 hops whose saddles weren't reached lie at 0.23 eV, 0.25 eV and 0.30 eV. The search broke down there, so that is no result. The search was then repeated with PET-OMat as the potential. As the potential relaxes them, without DFT, the hops that it followed to a saddle cross the crystal in all three directions at 0.26 eV, which is at best an upper limit. That figure doesn't count as a value. Halfway along, and roughly relaxed by the potential in the smaller cell, one hop whose saddle wasn't reached lies at 0.27 eV. The search broke down there, so that is no result. Every barrier, place, length and energy here, but the perfect crystal's, comes from structures that the learned potential relaxed and DFT didn't. Fixed settings of the search for hops, unless a run says otherwise: BFGS relaxes the defect's forms to 0.015 eV/Å or for 150 steps, whichever comes first. Each hop is first relaxed halfway along, in up to 5 of the roomiest ways past the atoms in between. Only hops that may bear on a barrier, and a few more, get a band, by one of those ways. Another way gets one only if its middle lies below that band's top, so a lower way can be missed. A band starts with 5 to 9 images between its ends, and has springs of 1 eV/Å² and the improved tangent. FIRE moves it to 0.3 eV/Å or for 25 steps, and then, with its top image climbing and looser limits for the others, to 0.04 eV/Å or for 80 steps. A band that passes a resting place is split there. A top image that hasn't settled is then moved on its own, by BFGS. A hop is given up if its ends relax to other places, if over 0.12 eV/Å is left on its top image, or if an atom jumps over 2.2 Å between images. In a larger cell BFGS relaxes each form and saddle to 0.01 eV/Å or for 110 steps, with a saddle kept from moving along its unstable mode, or along its band if none is found. It counts as lost there if its fastest atom's distance to one of its 4 nearest neighbours changes by over 0.3 Å. Any band still running 120 minutes into the search is stopped, and so is any relaxation at 180 minutes. Fixed settings of the denser bands in PET-MAD: up to 12 hops that still have no saddle, and may decide the easiest path or the barrier that was asked for, get such bands from two starts, and keep the lower. Those have 7 to 35 images between their ends, whatever number the run has set, and springs of 5 eV/Å². FIRE moves them whole for up to 250 steps, and only then do their top images climb, by BFGS. They are given up 220 minutes into the search, and in this potential the search's other two limits on time are 180 minutes longer than usual. In the supercell the potential has 0.18 eV for the saddle that limits its own easiest path, and on the same structures, with no atom moved, a second potential, PET-OMat, has 0.15 eV."]}, "run_times": {"this_calculation": ["The learned potential PET-MAD, relaxations and nudged elastic bands for an interstitial's hops, then single points of the smaller cell in PET-OMat (65 atoms, at least 17 paths, minima and saddles relaxed again with 257 atoms): 38 min on 16 vCPUs (AMD EPYC).", "The learned potential PET-OMat, relaxations and nudged elastic bands for an interstitial's hops, then single points of the smaller cell in PET-MAD (65 atoms, at least 8 paths, minima and saddles relaxed again with 257 atoms): 9.2 min on 16 vCPUs (Intel Xeon).", "Together these used 13 vCPU-hours."]}}